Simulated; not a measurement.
{"formula": "Tl3BSe3", "space_group": "P2_1/m", "property": "phonon spectrum", "method": {"name": "harmonic phonons by finite displacements in r²SCAN+rVV10", "program": "The DFT code for the forces and phonopy 4.13 for the interpolation, with our own scripts for the force constants and sums", "known_error": "In our tests of r²SCAN on insulators without moments, the highest optical frequency at Γ, without any longitudinal shift, was typically 1.3% from the measured one (91 crystals) and the entropy at 298 K 1.2% (62), with nine in ten within about 6 and 4%, but one soft polar mode was 30% too low."}, "notes": ["The force constants are from frozen waves at 8 distinct wavevectors, on a superlattice that is at least 11 Å across.", "The LO–TO splitting is from Born charges and ε∞ found by perturbation theory with r²SCAN.", "The optical frequencies at Γ are without the shift of the longitudinal modes.", "The sums over the modes are given whether or not the crystal survives to each temperature, and leave out anharmonicity and thermal expansion.", "An instability between the calculated wavevectors could be missed, as could a weak one to a uniform strain.", "The Debye temperature is that of a Debye spectrum with the same mean frequency, and can lie far from the usual one, which rests on the sound waves.", "The dispersion's lines are in the reciprocal axes of the conventional cell, and run from Γ up to the wave that doubles the primitive cell. A point with * is interpolated, which is least sure for the lowest branches, and can make a real mode imaginary. At ζ = 0 the longitudinal modes have their shift for that direction.", "Wavevectors q are in the reciprocal axes of the conventional cell.", "The vibrations are calculated without spin–orbit coupling, which can shift them with such heavy atoms.", "The remaining notes are on the crystal's structure and ground state.", "Without spin–orbit coupling, a narrow gap in r²SCAN+rVV10 of a compound of Sb, Te, Hg or Tl can be too wide as well as too narrow.", "With spin–orbit coupling a gap in r²SCAN+rVV10 is usually too narrow, so it needn't be nearer the real one than the gap without."], "structure": {"cell": {"a": 5.546, "b": 10.098, "c": 6.832, "beta": 97.01}, "sites": [["Tl", "2e", 0.1921, 0.25, 0.0201], ["Tl", "4f", 0.2679, 0.5571, 0.6672], ["B", "2e", 0.6071, 0.25, 0.7389], ["Se", "2e", 0.3106, 0.25, 0.5519], ["Se", "4f", 0.2456, 0.5822, 0.1669]], "relaxed_in": "r²SCAN+rVV10", "starting_structure": "a measured one from the Crystallography Open Database"}, "values": {"has_imaginary_modes": false, "highest_frequency_cm-1": 729, "optical_frequencies_at_gamma_cm-1": [20, 25, 28, 32, 33, 34, 36, 40, 42, 44, 45, 46, 46, 53, 54, 59, 59, 61, 62, 65, 68, 71, 74, 77, 83, 87, 96, 153, 155, 160, 165, 254, 256, 361, 365, 708, 709, 715, 725], "highest_longitudinal_frequency_at_gamma_cm-1": 729, "frequencies_at_zone_boundary_cm-1": {"q = (0, 1/2, 0)": [12, 12, 18, 18, 30, 30, 33, 33, 36, 36, 41, 41, 42, 42, 47, 47, 53, 53, 56, 56, 65, 65, 68, 68, 72, 72, 87, 87, 97, 97, 158, 158, 161, 161, 255, 255, 363, 363, 710, 710, 726, 726], "q = (1/2, 0, 1/2)": [17, 22, 26, 26, 29, 30, 35, 36, 36, 40, 40, 44, 46, 47, 51, 51, 52, 56, 61, 64, 66, 67, 70, 74, 80, 82, 86, 87, 95, 96, 152, 157, 161, 165, 253, 257, 361, 364, 710, 710, 714, 715], "q = (1/2, 0, 0)": [18, 19, 23, 23, 27, 27, 30, 31, 33, 36, 37, 37, 40, 43, 46, 50, 54, 55, 55, 57, 60, 63, 68, 70, 70, 74, 84, 85, 92, 96, 152, 157, 159, 164, 254, 255, 361, 362, 715, 717, 719, 723], "q = (0, 0, 1/2)": [18, 20, 21, 25, 30, 32, 32, 33, 38, 40, 40, 42, 44, 47, 50, 51, 59, 62, 63, 65, 67, 69, 74, 78, 80, 80, 87, 91, 93, 96, 155, 157, 159, 165, 254, 256, 361, 367, 704, 707, 717, 717], "q = (1/2, 1/2, 0)": [19, 19, 23, 23, 28, 28, 32, 32, 33, 33, 38, 38, 41, 41, 48, 48, 55, 55, 56, 56, 60, 60, 66, 66, 75, 75, 89, 89, 90, 90, 158, 158, 160, 160, 254, 254, 361, 361, 717, 717, 719, 719], "q = (0, 1/2, 1/2)": [21, 21, 27, 27, 28, 28, 34, 34, 38, 38, 40, 40, 45, 45, 53, 53, 58, 58, 66, 66, 70, 70, 71, 71, 79, 79, 88, 88, 98, 98, 158, 158, 161, 161, 255, 255, 364, 364, 707, 707, 715, 715], "q = (1/2, 1/2, 1/2)": [22, 22, 28, 28, 30, 30, 36, 36, 38, 38, 42, 42, 44, 44, 52, 52, 56, 56, 63, 63, 68, 68, 73, 73, 78, 78, 85, 85, 96, 96, 156, 156, 163, 163, 255, 255, 363, 363, 709, 709, 715, 715]}, "dispersion_cm-1": {"(ζ, 0, 0)": {"ζ = 0": [0, 0, 0, 20, 25, 28, 32, 33, 34, 36, 42, 44, 44, 45, 46, 46, 53, 54, 59, 59, 62, 63, 65, 71, 74, 77, 83, 87, 96, 98, 153, 155, 165, 166, 254, 256, 361, 365, 708, 709, 725, 726], "ζ = 1/4*": [12, 13, 20, 21, 24, 27, 28, 33, 35, 35, 38, 41, 41, 43, 47, 49, 55, 56, 57, 59, 61, 63, 64, 71, 73, 74, 83, 88, 94, 97, 152, 158, 161, 165, 254, 256, 361, 364, 711, 713, 723, 725], "ζ = 1/2": [18, 19, 23, 23, 27, 27, 30, 31, 33, 36, 37, 37, 40, 43, 46, 50, 54, 55, 55, 57, 60, 63, 68, 70, 70, 74, 84, 85, 92, 96, 152, 157, 159, 164, 254, 255, 361, 362, 715, 717, 719, 723]}, "(0, ζ, 0)": {"ζ = 0": [0, 0, 0, 20, 25, 28, 32, 33, 34, 36, 39, 42, 44, 46, 46, 47, 53, 54, 59, 59, 61, 65, 68, 71, 74, 77, 83, 83, 96, 97, 153, 159, 160, 165, 254, 256, 361, 365, 709, 715, 723, 725], "ζ = 1/4*": [6, 10, 17, 18, 23, 29, 32, 33, 34, 38, 39, 42, 44, 45, 46, 48, 53, 55, 56, 58, 63, 65, 65, 70, 72, 78, 82, 86, 96, 97, 155, 159, 160, 163, 254, 255, 361, 364, 709, 713, 725, 726], "ζ = 1/2": [12, 12, 18, 18, 30, 30, 33, 33, 36, 36, 41, 41, 42, 42, 47, 47, 53, 53, 56, 56, 65, 65, 68, 68, 72, 72, 87, 87, 97, 97, 158, 158, 161, 161, 255, 255, 363, 363, 710, 710, 726, 726]}, "(0, 0, ζ)": {"ζ = 0": [0, 0, 0, 20, 25, 28, 32, 33, 34, 36, 42, 42, 44, 45, 46, 46, 53, 54, 59, 59, 62, 65, 66, 71, 74, 77, 83, 87, 96, 104, 153, 155, 162, 165, 254, 256, 361, 368, 708, 709, 721, 725], "ζ = 1/4*": [11, 11, 23, 28, 28, 29, 31, 33, 34, 38, 41, 41, 45, 45, 47, 50, 56, 59, 61, 62, 66, 67, 70, 74, 75, 77, 84, 87, 96, 101, 154, 156, 160, 165, 254, 256, 361, 367, 706, 708, 719, 721], "ζ = 1/2": [18, 20, 21, 25, 30, 32, 32, 33, 38, 40, 40, 42, 44, 47, 50, 51, 59, 62, 63, 65, 67, 69, 74, 78, 80, 80, 87, 91, 93, 96, 155, 157, 159, 165, 254, 256, 361, 367, 704, 707, 717, 717]}}, "density_of_states": {"bin_width_cm-1": 40, "percent_of_modes": [25, 36, 10, 6, 4, 0, 5, 0, 0, 5, 0, 0, 0, 0, 0, 0, 0, 8, 2]}, "mean_frequency_cm-1": 150, "mean_frequency_by_element_cm-1": {"Tl": 42, "B": 565, "Se": 119}, "debye_temperature_of_the_mean_frequency_K": 288, "widest_gap_cm-1": 336, "branch_groups": [{"branches": 30, "range_cm-1": [0, 105], "kinetic_energy_percent": {"Tl": 60, "Se": 39}}, {"branches": 4, "range_cm-1": [152, 166], "kinetic_energy_percent": {"Se": 97}}, {"branches": 2, "range_cm-1": [253, 257], "kinetic_energy_percent": {"Se": 100}}, {"branches": 2, "range_cm-1": [361, 368], "kinetic_energy_percent": {"B": 97}}, {"branches": 4, "range_cm-1": [704, 729], "kinetic_energy_percent": {"B": 93}}], "zero_point_energy_meV_per_atom": 27.9, "vibrational_free_energy_meV_per_atom": {"50 K": 25, "100 K": 14, "200 K": -21, "298 K": -68, "600 K": -251, "1000 K": -553}, "vibrational_entropy_J_per_K_mol_atoms": {"50 K": 14.4, "100 K": 26.4, "200 K": 40.5, "298 K": 49.4, "600 K": 66.0, "1000 K": 78.5}, "isochoric_heat_capacity_J_per_K_mol_atoms": {"50 K": 15.1, "100 K": 19.1, "200 K": 21.7, "298 K": 22.9, "600 K": 24.3, "1000 K": 24.7}, "isochoric_specific_heat_at_298_K_J_per_g_K": 0.186, "mean_on_site_force_constant_N_per_m": {"Tl": 26, "B": 229, "Se": 113}, "rms_displacement_along_one_axis_at_298_K_Å": {"Tl": 0.193, "B": 0.148, "Se": 0.171}, "rms_displacement_along_one_axis_at_0_K_Å": {"Tl": 0.049, "B": 0.065, "Se": 0.054}, "rms_displacement_by_axis_at_298_K_Å": {"Tl": {"a": 0.2, "b": 0.187, "c": 0.188}, "B": {"a": 0.156, "b": 0.144, "c": 0.143}, "Se": {"a": 0.176, "b": 0.153, "c": 0.186}}}, "ground_state": {"method": "r²SCAN+rVV10", "program": "dft", "energy_above_hull_meV_per_atom": 0, "magnetic_order": "none"}, "notes_on_the_results": {"notes": ["The zone's boundary is listed only where a wave doubles the cell. The softest mode there has 69% of its kinetic energy on Tl and 30% on Se, and moves the atoms mostly along c."]}, "run_times": {"this_property": ["r²SCAN+rVV10 single point, 105 runs: from 14 s (14 atoms, 96 k-points) to 72 s (28 atoms, 48 k-points) on 16 vCPUs, summing to 61 min.", "r²SCAN DFPT permittivity and Born charges with their ground state (14 atoms, 60 k-points, further k-points of its own for the field's response): 1.8 min on 16 vCPUs (AMD EPYC).", "phonopy, phonon spectrum and thermal properties from given force constants (14 atoms): 6 s on 4 vCPUs (Intel Xeon).", "phonopy, phonon density of states from given force constants (14 atoms): 2 s on 4 vCPUs (Intel Xeon).", "phonopy, phonon dispersion from given force constants (14 atoms): 1 s on 4 vCPUs (Intel Xeon).", "Together these used 17 vCPU-hours."]}}